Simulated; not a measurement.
{"material": "Pnma Co₂Si(100) on Pnma TaVO₅(100)", "family": "metals on semiconductors and insulators", "design": {"substrate": "TaVO5", "film": "Co2Si", "fit": 1}, "method": "One abrupt interface between two stoichiometric slabs in vacuum, at 0 K, with the film strained to the substrate. Indices are on the axes of each space group's standard setting. Each crystal was relaxed beforehand in r²SCAN+rVV10 in VASP. The learned potential PET-MAD ranked its faces and endings, and with D3 chose the arrangement, and but for magnetic metals and some other magnets set the film's thinning and inner displacements and each slab's far face, which DFT holds as they are. r²SCAN+rVV10 in our DFT code (PAW, 480 eV, dipole correction) relaxed up to 6 Å on each side of the interface, and the same atoms of each slab alone, for up to three pairs of endings. The values are those of the pair with the highest work of separation less the cost of its two cuts, which is the potential's less what the bare slabs gain in DFT. Band edges are those of the unstrained bulk crystals in HSE06, plus any spin–orbit shift from r²SCAN in VASP, lined up by the atoms' potentials in each slab's middle, and followed to the interface along any field there.", "check_against_measurements": {"summary": "The barriers were compared with published measurements on 249 pairs, whatever face was measured and with a pair's two barriers related by its measured gap, and were 0.45 eV off for electrons and 0.53 for holes (root mean square), with the largest misses on wide gaps. Their differences between two substrates under one metal beat predicting none, though for electrons only narrowly without the gaps of over 5 eV, but those between two metals on one substrate didn't: they were 0.44 eV off against 0.38, though 70% of those measured at 0.2 eV or more had the right sign. The works were compared with those of 62 pairs, mostly from liquid drops on ceramics or glass and then raised by 28% (the median by which the solid metals' calculated surface energies exceed their liquids' measured surface tensions), and were 0.76 J/m² too high on average, most of all on nitrides, SiC and diamond, and their differences were worse than predicting none (1.04 against 0.54 J/m²). The dipole is unchecked. Where two metals' barriers were calculated to differ by 0.65 eV or more, the measured difference was typically a third of that, so a ranking of metals is the calculation's, and may not hold in real contacts. The 25 electron barriers that were calculated at 0.6 eV or less, with 1.5 eV or more for holes, were 0.5 eV too low on average. About a fifth of the library was added after this comparison: most of its magnets, ordered alloys and semimetals, every crystal of over 24 atoms, and those with Pr, Nd or a noble gas. Eleven electron barriers with those metals, seven of them Cr's, were then 0.77 eV off, or 0.43 without Cr on BN, which was 2.2 eV too low. Three more were stopped unfinished.", "properties": {"electron barrier": {"bar": "missed, with an error in a change of substrate of 0.63 eV, against a bar of 0.40 and 1.31 for predicting no change", "least_change_taken_as_resolved": "0.65 eV"}, "hole barrier": {"bar": "missed, with an error in a change of substrate of 0.80 eV, against a bar of 0.40 and 1.71 for predicting no change", "least_change_taken_as_resolved": "0.8 eV"}}, "failed": {"a barrier's change between two metals on one substrate": "an error of 0.44 eV, against a bar of 0.40 and 0.38 for predicting no change", "work of separation": "an error in a change of 1.04 J/m², against a bar of 0.45 and 0.54 for predicting no change"}}, "known_limit": "Against measurements of liquid metals on crystals with a gap, this method's works of separation did worse than predicting no change. They are those of ideal, clean faces, and can be many times the measured ones, above all on diamond, SiC and nitrides.", "warnings": ["Co₂Si is taken to have no magnetic order, and so has no spin here, whether or not r²SCAN would give it a moment.", "Only those faces of TaVO₅ that have small cells were tried, so it may have one of lower energy.", "Nothing tests how far the two crystals would react in time, or whether this interface could be grown. Other faces, endings or oxygen contents can give very different values."], "caution": "Some of these results are doubtful; see the notes after them.", "substrate": {"formula": "TaVO5", "space_group": "Pnma", "lattice_lengths_A": [11.886, 5.54, 6.951], "face": "(100)", "cells_in_the_ending": 1, "outer_planes_before_relaxing": "O, V at 1.7 Å, O₂ at 2.1 Å, TaO at 2.7 Å", "on_the_relaxed_bare_face": "each element's outermost atom lies at a depth of 0.0 Å for O, 1.5 Å for V and 2.8 Å for Ta", "hse06_gap_eV": 3.5, "r2scan_rvv10_gap_without_spin_orbit_coupling_eV": 2.52, "spin_orbit_coupling_included": true, "bare_ionisation_energy_eV": 9.44, "bare_electron_affinity_eV": 5.94}, "film": {"formula": "Co2Si", "space_group": "Pnma", "lattice_lengths_A": [4.798, 3.659, 6.982], "face": "(100)", "cells_in_the_ending": 1, "outer_planes_before_relaxing": "Co, CoSi at 0.7 Å, CoSi at 1.3 Å, Co at 2.0 Å", "on_the_relaxed_bare_face": "each element's outermost atom lies at a depth of 0.0 Å for Co and 0.6 Å for Si", "note": "The lattice lengths are the unstrained crystal's, and the bare levels the strained film's.", "bare_work_function_eV": 4.41}, "fit": "3 cells of Co₂Si(100) on 2 of TaVO₅(100), with [001] along [001], in 77.0 Å² and 202 atoms; the film is strained by +0.9% and −0.4% in the plane and +0.0% along its normal", "values": {"electron_barrier_eV": 0.17, "hole_barrier_eV": 3.32, "work_of_separation_J_per_m2": 1.18, "shortest_distance_across_A": 1.69, "interface_dipole_eV": -1.71}, "standard_errors": {"work_of_separation_J_per_m2": 0.05, "electron_barrier_eV": 0.2, "hole_barrier_eV": 0.2, "interface_dipole_eV": 0.27, "shortest_distance_across_A": 0.07}, "definitions": {"electron_barrier_eV": "The substrate's conduction edge less the Fermi level.", "hole_barrier_eV": "The Fermi level less the substrate's valence edge.", "work_of_separation_J_per_m2": "The energy to part the interface into two relaxed slabs, with the film still strained.", "shortest_distance_across_A": "The shortest distance between an atom of the substrate and one of the film.", "interface_dipole_eV": "How far joining raises the film's levels against the substrate's, from where a common vacuum level puts them.", "standard_errors": "Rough allowances for tied endings, a field in a slab, charge in r²SCAN's bands or a semimetal's gap on the k-mesh. They aren't statistical, and leave out the method's own error."}, "search": ["the learned potential PET-MAD, with D3's dispersion, relaxed 48 placings of 3 pairs of endings, and has a work of separation of 1.26 J/m² for this one", "TaVO₅ ends, before relaxing and in one cell of its face, in O, V at 1.7 Å, O₂ at 2.1 Å, TaO at 2.7 Å", "Co₂Si ends, before relaxing and in one cell of its face, in Co, CoSi at 0.7 Å, CoSi at 1.3 Å, Co at 2.0 Å"], "other_endings": ["in the same DFT with Co₂Si ending in Co, Co at 0.4 Å, CoSi at 1.1 Å, CoSi at 1.7 Å, which ranks 0.01 J/m² behind: electron barrier 0.18 eV, hole barrier 3.32 eV, dipole −2.06 eV and work of separation 1.29 J/m², with a bare work function of 4.06 eV for Co₂Si and Co–O nearest across (its joined cell's furthest atom, of O, moved 1.94 Å; less sure, for charge in r²SCAN's own bands and a rearranged joined cell)", "in the same DFT with Co₂Si ending in CoSi, CoSi at 0.7 Å, Co at 1.4 Å, Co at 1.8 Å, which ranks 0.72 J/m² behind: electron barrier 0.01 eV, hole barrier 3.48 eV, dipole −1.17 eV and work of separation 0.59 J/m², with a bare work function of 4.78 eV for Co₂Si and Si–O nearest across (its joined cell's furthest atom, of O, moved 0.38 Å; less sure, for charge in r²SCAN's own bands)", "another pair of endings ties with the first, in this ranking or in the potential's alone, so its values could have come first"], "bonding": "shortest distance across 1.69 Å (Si–O, the film's atom first); contacts within 1.17 times their covalent radii and 0.7 Å of both atoms' shortest: Si–O 2.6 per nm² at 1.69 Å, Co–O 7.8 per nm² at 1.90–1.95 Å, Co–V 5.2 per nm² at 2.39–2.86 Å", "structure": {"cell_A": [[0.0, 6.951, 0.0], [-11.079, 0.0, 0.0], [0.0, 0.0, 50.4]], "symbols": "O V O O O Ta O O Ta O O O V O O V O O O Ta O O Ta O O O V O O V O O O Ta O O Ta O O O V O O V O O O Ta O O Ta O O O V O O V O O O Ta O O Ta O O O V O O V O O O Ta O O Ta O O O V O O V O O O Ta O O Ta O O O V O O V O O O Ta O O Ta O O O V O Co Co Si Si Co Co Co Co Si Si Co Co Co Co Si Si Co Co Co Co Si Si Co Co Co Co Si Si Co Co Co Co Si Si Co Co Co Co Si Si Co Co Co Co Si Si Co Co Co Co Si Si Co Co Co Co Si Si Co Co Co Co Si Si Co Co Co Co Si Si Co Co Co Co Si Si Co Co Co Co Si Si Co Co Co Co Si Si Co Co", "substrate_atoms": 112, "positions_from_the_learned_potential_A": [[-1.38, 6.66, 7.31], [-1.4, 0.3, 8.77], [-5.51, 1.33, 9.0], [-2.84, 1.31, 8.97], [-1.39, 5.91, 9.94], [-4.16, 2.15, 10.08], [-5.49, 3.51, 10.5], [-2.8, 3.49, 10.48], [-1.39, 4.49, 11.24], [-4.15, 1.11, 11.58], [-0.01, 5.71, 12.24], [-2.8, 5.68, 12.23], [-4.16, 6.56, 12.55], [-1.39, 3.55, 13.02], [-4.15, 0.18, 14.14], [-1.38, 3.28, 14.73], [-5.53, 2.4, 15.12], [-2.78, 2.4, 15.12], [-1.38, 4.74, 15.61], [-4.15, 1.1, 15.87], [-5.54, 0.0, 16.57], [-2.77, 0.0, 16.57], [-1.38, 5.85, 17.26], [-4.15, 2.21, 17.52], [-0.01, 4.56, 18.01], [-2.76, 4.56, 18.01], [-4.15, 3.67, 18.4], [-1.38, 6.77, 18.99], [-4.15, 3.3, 20.09], [-1.38, 0.19, 20.67], [-5.53, 1.08, 21.06], [-2.78, 1.08, 21.06], [-1.38, 5.68, 21.56], [-4.15, 2.38, 21.81], [-5.54, 3.48, 22.51], [-2.77, 3.48, 22.51], [-1.38, 4.57, 23.2], [-4.15, 1.27, 23.46], [-0.01, 5.87, 23.96], [-2.76, 5.87, 23.96], [-4.15, 6.76, 24.35], [-1.38, 3.65, 24.93], [-4.22, 0.03, 26.1], [-1.43, 3.1, 26.52], [-5.62, 2.26, 26.91], [-2.8, 2.17, 26.7], [-1.42, 4.51, 27.65], [-4.17, 1.04, 27.72], [-5.57, 0.1, 28.65], [-2.78, 6.95, 28.6], [-1.41, 5.72, 29.07], [-3.99, 2.6, 28.92], [-0.15, 4.59, 30.22], [-2.7, 4.64, 30.22], [-4.17, 3.6, 30.32], [-4.98, 2.12, 31.21], [-6.92, 6.66, 7.31], [-6.94, 0.3, 8.77], [-11.05, 1.33, 9.0], [-8.38, 1.31, 8.97], [-6.93, 5.91, 9.94], [-9.7, 2.15, 10.08], [-11.03, 3.51, 10.5], [-8.34, 3.49, 10.48], [-6.93, 4.49, 11.24], [-9.69, 1.11, 11.58], [-5.55, 5.71, 12.24], [-8.34, 5.68, 12.23], [-9.7, 6.56, 12.55], [-6.93, 3.55, 13.02], [-9.69, 0.18, 14.14], [-6.92, 3.28, 14.73], [-11.07, 2.4, 15.12], [-8.32, 2.4, 15.12], [-6.92, 4.74, 15.61], [-9.69, 1.1, 15.87], [0.0, 0.0, 16.57], [-8.31, 0.0, 16.57], [-6.92, 5.85, 17.26], [-9.69, 2.21, 17.52], [-5.55, 4.56, 18.01], [-8.3, 4.56, 18.01], [-9.69, 3.67, 18.4], [-6.92, 6.77, 18.99], [-9.69, 3.3, 20.09], [-6.92, 0.19, 20.67], [-11.07, 1.08, 21.06], [-8.32, 1.08, 21.06], [-6.92, 5.68, 21.56], [-9.69, 2.38, 21.81], [0.0, 3.48, 22.51], [-8.31, 3.48, 22.51], [-6.92, 4.57, 23.2], [-9.69, 1.27, 23.46], [-5.55, 5.87, 23.96], [-8.3, 5.87, 23.96], [-9.69, 6.76, 24.35], [-6.92, 3.65, 24.93], [-9.65, 0.02, 26.1], [-6.96, 3.2, 26.56], [-0.11, 2.1, 26.76], [-8.34, 2.3, 26.85], [-6.96, 4.72, 27.56], [-9.73, 1.04, 27.72], [-11.07, 6.91, 28.63], [-8.29, 0.15, 28.63], [-6.95, 5.8, 29.04], [-9.88, 2.61, 28.9], [-5.53, 4.75, 30.04], [-8.4, 4.78, 30.03], [-9.74, 3.6, 30.32], [-8.93, 2.12, 31.21], [-3.27, 1.74, 43.09], [-3.27, 4.16, 42.51], [-3.27, 6.44, 42.5], [-5.11, 2.95, 42.19], [-5.11, 0.69, 41.82], [-5.11, 5.3, 41.34], [-3.27, 2.19, 40.88], [-3.27, 6.75, 40.22], [-3.27, 4.46, 40.17], [-5.11, 0.96, 39.59], [-5.12, 3.26, 39.57], [-5.12, 5.64, 38.9], [-3.27, 1.76, 38.51], [-3.27, 4.16, 37.9], [-3.27, 6.45, 37.77], [-5.12, 2.97, 37.28], [-5.12, 0.68, 37.14], [-5.1, 5.23, 36.52], [-3.26, 2.18, 36.15], [-3.26, 6.73, 35.49], [-3.26, 4.44, 35.4], [-5.11, 0.95, 34.86], [-5.11, 3.26, 34.84], [-5.09, 5.7, 34.12], [-3.26, 1.78, 33.75], [-3.28, 4.13, 33.12], [-3.25, 6.39, 32.86], [-5.19, 3.02, 32.64], [-5.07, 0.65, 32.44], [-5.26, 5.22, 31.85], [-6.96, 1.74, 43.09], [-6.96, 4.16, 42.51], [-6.96, 6.44, 42.5], [-8.81, 2.95, 42.19], [-8.81, 0.69, 41.82], [-8.81, 5.3, 41.34], [-6.96, 2.19, 40.88], [-6.96, 6.75, 40.22], [-6.96, 4.46, 40.17], [-8.81, 0.96, 39.59], [-8.81, 3.26, 39.57], [-8.81, 5.64, 38.9], [-6.96, 1.76, 38.51], [-6.96, 4.16, 37.9], [-6.96, 6.45, 37.77], [-8.81, 2.97, 37.28], [-8.81, 0.68, 37.14], [-8.82, 5.23, 36.52], [-6.96, 2.17, 36.16], [-6.96, 6.74, 35.48], [-6.96, 4.43, 35.49], [-8.82, 0.95, 34.86], [-8.81, 3.26, 34.85], [-8.83, 5.7, 34.12], [-6.96, 1.82, 33.77], [-6.96, 4.22, 33.27], [-6.96, 6.53, 32.96], [-8.73, 3.02, 32.64], [-8.86, 0.65, 32.44], [-8.66, 5.22, 31.85], [-10.65, 1.74, 43.09], [-10.65, 4.16, 42.51], [-10.65, 6.44, 42.5], [-1.42, 2.95, 42.19], [-1.42, 0.69, 41.82], [-1.42, 5.3, 41.34], [-10.65, 2.19, 40.88], [-10.66, 6.75, 40.22], [-10.65, 4.46, 40.17], [-1.42, 0.96, 39.59], [-1.42, 3.26, 39.57], [-1.42, 5.64, 38.9], [-10.66, 1.76, 38.51], [-10.66, 4.16, 37.9], [-10.66, 6.45, 37.77], [-1.42, 2.97, 37.28], [-1.42, 0.67, 37.13], [-1.42, 5.22, 36.51], [-10.66, 2.18, 36.15], [-10.67, 6.73, 35.49], [-10.66, 4.44, 35.4], [-1.42, 0.91, 34.83], [-1.42, 3.24, 34.81], [-1.42, 5.6, 34.08], [-10.66, 1.78, 33.75], [-10.64, 4.13, 33.13], [-10.67, 6.38, 32.83], [-1.42, 2.85, 32.59], [-1.42, 0.61, 32.44], [-1.42, 5.03, 31.65]], "relaxed_positions_A": [[-1.38, 6.66, 7.31], [-1.4, 0.3, 8.77], [-5.51, 1.33, 9.0], [-2.84, 1.31, 8.97], [-1.39, 5.91, 9.94], [-4.16, 2.15, 10.08], [-5.49, 3.51, 10.5], [-2.8, 3.49, 10.48], [-1.39, 4.49, 11.24], [-4.15, 1.11, 11.58], [-0.01, 5.71, 12.24], [-2.8, 5.68, 12.23], [-4.16, 6.56, 12.55], [-1.39, 3.55, 13.02], [-4.15, 0.18, 14.14], [-1.38, 3.28, 14.73], [-5.53, 2.4, 15.12], [-2.78, 2.4, 15.12], [-1.38, 4.74, 15.61], [-4.15, 1.1, 15.87], [-5.54, 0.0, 16.57], [-2.77, 0.0, 16.57], [-1.38, 5.85, 17.26], [-4.15, 2.21, 17.52], [-0.01, 4.56, 18.01], [-2.76, 4.56, 18.01], [-4.15, 3.67, 18.4], [-1.38, 6.77, 18.99], [-4.15, 3.3, 20.09], [-1.38, 0.19, 20.67], [-5.53, 1.08, 21.06], [-2.78, 1.08, 21.06], [-1.38, 5.68, 21.56], [-4.15, 2.38, 21.81], [-5.54, 3.48, 22.51], [-2.77, 3.48, 22.51], [-1.38, 4.57, 23.2], [-4.15, 1.27, 23.46], [-0.01, 5.87, 23.96], [-2.76, 5.87, 23.96], [-4.15, 6.76, 24.35], [-1.38, 3.65, 24.93], [-4.21, 0.07, 26.05], [-1.43, 3.06, 26.52], [-5.63, 2.25, 26.91], [-2.82, 2.18, 26.7], [-1.4, 4.49, 27.6], [-4.19, 1.07, 27.79], [-5.58, 0.08, 28.64], [-2.79, 6.92, 28.55], [-1.41, 5.71, 29.0], [-3.98, 2.53, 28.98], [-0.17, 4.6, 30.18], [-2.68, 4.65, 30.17], [-4.12, 3.61, 30.41], [-5.02, 2.07, 31.21], [-6.92, 6.66, 7.31], [-6.94, 0.3, 8.77], [-11.05, 1.33, 9.0], [-8.38, 1.31, 8.97], [-6.93, 5.91, 9.94], [-9.7, 2.15, 10.08], [-11.03, 3.51, 10.5], [-8.34, 3.49, 10.48], [-6.93, 4.49, 11.24], [-9.69, 1.11, 11.58], [-5.55, 5.71, 12.24], [-8.34, 5.68, 12.23], [-9.7, 6.56, 12.55], [-6.93, 3.55, 13.02], [-9.69, 0.18, 14.14], [-6.92, 3.28, 14.73], [-11.07, 2.4, 15.12], [-8.32, 2.4, 15.12], [-6.92, 4.74, 15.61], [-9.69, 1.1, 15.87], [0.0, 0.0, 16.57], [-8.31, 0.0, 16.57], [-6.92, 5.85, 17.26], [-9.69, 2.21, 17.52], [-5.55, 4.56, 18.01], [-8.3, 4.56, 18.01], [-9.69, 3.67, 18.4], [-6.92, 6.77, 18.99], [-9.69, 3.3, 20.09], [-6.92, 0.19, 20.67], [-11.07, 1.08, 21.06], [-8.32, 1.08, 21.06], [-6.92, 5.68, 21.56], [-9.69, 2.38, 21.81], [0.0, 3.48, 22.51], [-8.31, 3.48, 22.51], [-6.92, 4.57, 23.2], [-9.69, 1.27, 23.46], [-5.55, 5.87, 23.96], [-8.3, 5.87, 23.96], [-9.69, 6.76, 24.35], [-6.92, 3.65, 24.93], [-9.65, 0.07, 26.05], [-6.97, 3.19, 26.57], [-0.12, 2.07, 26.76], [-8.35, 2.31, 26.84], [-6.96, 4.68, 27.58], [-9.71, 1.06, 27.79], [-11.06, 6.88, 28.6], [-8.28, 0.12, 28.62], [-6.95, 5.75, 29.08], [-9.9, 2.54, 28.95], [-5.52, 4.72, 30.02], [-8.41, 4.74, 30.01], [-9.78, 3.61, 30.4], [-8.91, 2.07, 31.21], [-3.27, 1.71, 43.08], [-3.27, 4.13, 42.5], [-3.27, 6.41, 42.5], [-5.12, 2.92, 42.18], [-5.12, 0.66, 41.82], [-5.12, 5.27, 41.34], [-3.27, 2.16, 40.88], [-3.27, 6.72, 40.22], [-3.27, 4.42, 40.16], [-5.12, 0.93, 39.58], [-5.12, 3.23, 39.56], [-5.12, 5.61, 38.9], [-3.27, 1.73, 38.51], [-3.27, 4.13, 37.89], [-3.27, 6.42, 37.77], [-5.12, 2.94, 37.28], [-5.12, 0.65, 37.13], [-5.1, 5.19, 36.52], [-3.27, 2.15, 36.12], [-3.25, 6.69, 35.48], [-3.26, 4.4, 35.37], [-5.11, 0.91, 34.85], [-5.12, 3.22, 34.83], [-5.09, 5.66, 34.11], [-3.28, 1.73, 33.73], [-3.29, 4.06, 33.09], [-3.24, 6.32, 32.82], [-5.24, 2.98, 32.62], [-5.06, 0.6, 32.42], [-5.22, 5.19, 31.83], [-6.96, 1.71, 43.08], [-6.96, 4.13, 42.5], [-6.96, 6.41, 42.5], [-8.81, 2.92, 42.18], [-8.81, 0.66, 41.82], [-8.81, 5.27, 41.34], [-6.96, 2.16, 40.88], [-6.97, 6.72, 40.22], [-6.96, 4.42, 40.16], [-8.81, 0.93, 39.58], [-8.81, 3.23, 39.56], [-8.81, 5.61, 38.9], [-6.96, 1.73, 38.51], [-6.97, 4.13, 37.89], [-6.97, 6.42, 37.77], [-8.81, 2.94, 37.28], [-8.81, 0.65, 37.13], [-8.83, 5.19, 36.52], [-6.96, 2.14, 36.14], [-6.97, 6.7, 35.48], [-6.97, 4.4, 35.48], [-8.82, 0.91, 34.85], [-8.81, 3.22, 34.83], [-8.84, 5.66, 34.11], [-6.97, 1.77, 33.75], [-6.97, 4.2, 33.27], [-6.97, 6.49, 32.96], [-8.69, 2.99, 32.62], [-8.87, 0.6, 32.42], [-8.71, 5.19, 31.83], [-10.66, 1.71, 43.08], [-10.66, 4.13, 42.5], [-10.66, 6.41, 42.5], [-1.42, 2.92, 42.18], [-1.42, 0.66, 41.82], [-1.42, 5.27, 41.34], [-10.66, 2.16, 40.88], [-10.66, 6.72, 40.22], [-10.66, 4.42, 40.16], [-1.42, 0.93, 39.58], [-1.43, 3.23, 39.56], [-1.43, 5.61, 38.9], [-10.66, 1.73, 38.51], [-10.66, 4.13, 37.89], [-10.66, 6.42, 37.77], [-1.43, 2.94, 37.28], [-1.43, 0.65, 37.12], [-1.43, 5.18, 36.5], [-10.66, 2.15, 36.12], [-10.68, 6.69, 35.48], [-10.67, 4.4, 35.37], [-1.43, 0.87, 34.81], [-1.43, 3.2, 34.77], [-1.43, 5.55, 34.06], [-10.66, 1.73, 33.73], [-10.64, 4.06, 33.1], [-10.69, 6.32, 32.81], [-1.43, 2.78, 32.54], [-1.43, 0.56, 32.47], [-1.42, 4.93, 31.64]], "largest_force_eV_per_A": 0.054}, "notes_on_the_results": {"warnings": ["The Fermi level has reached r²SCAN's own conduction band, whose carriers hold it back, so the barriers are less sure. The edges are read just behind the relaxed atoms.", "The joined cell has rearranged, moving an atom of O in TaVO₅ by 1.7 Å, and another search could end elsewhere.", "Co₂Si relaxed to a volume 6% under that of the measured structure from which it started."]}, "run_times": ["structure search with the learned potential PET-MAD and D3 (202 atoms): 584 s on 16 vCPUs (AMD EPYC).", "r²SCAN+rVV10 potentials and edges of a bulk crystal in our DFT code (28 atoms): 12 s on 16 vCPUs (Intel Xeon).", "HSE06 band edges of a bulk crystal in our DFT code (28 atoms): 8 s on 60 vCPUs (AMD EPYC).", "r²SCAN+rVV10 relaxation of a slab in our DFT code, 7 runs (90 to 202 atoms): 148 to 1,696 s each on 16 vCPUs (Intel Xeon).", "r²SCAN+rVV10 single point of a slab in our DFT code, 3 runs (202 atoms): 459 to 787 s each on 60 vCPUs (AMD EPYC, Intel Xeon).", "r²SCAN+rVV10 single point of a slab in our DFT code, 4 runs (90 to 112 atoms): 276 to 445 s each on 16 vCPUs (Intel Xeon)."]}